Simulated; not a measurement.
{"formula": "CuNi2AsO6", "space_group": "P1", "property": "Bader charges", "method": {"name": "r²SCAN+U (U = 3 eV on Cu and 2.4 eV on Ni), with Bader's analysis of the density", "program": "our DFT code", "known_error": "In our tests on over 100 crystals, our DFT code's and VASP's mean charges of an element differed by 0.01 e in the median, and by about 0.3 e at most, in perchlorates, where our DFT code's match a calculation with all the electrons."}, "notes": ["Sites are numbered by element in the order of the structure's list, and are given only where an element's atoms differ by 0.05 e or more.", "A Bader charge is not an oxidation state: in a salt it's usually smaller, and in an alloy it also counts how the atoms share the space.", "Our own script averages the atoms' charges, and gives any maximum of the density on a bond between two like atoms of a non-metal or metalloid to those atoms.", "The remaining notes are on the crystal's structure and ground state.", "In our tests on ten oxides and oxychlorides of divalent Cu, the gap in r²SCAN with a U missed measured ones by 0.4 eV on average, and was from 1.0 too narrow to 0.4 too wide.", "r²SCAN+U can choose the wrong magnetic order, or give one to a crystal that really has none.", "Where Cu is beyond divalent, the gap and the moments can be false: r²SCAN with a U gave both to LaCuO₃, whose films are paramagnetic metals (Wang et al., arXiv:2504.07369, 2025)."], "structure": {"cell": {"a": 4.814, "b": 5.013, "c": 5.224, "alpha": 64.41, "beta": 89.5, "gamma": 60.81}, "sites": [["Cu", "1a", 0, 0, 0], ["Ni", "1a", 0.2015, 0.5906, 0.5996], ["Ni", "1a", 0.7191, 0.561, 0.1361], ["As", "1a", 0.5084, 0.9709, 0.5403], ["O", "1a", 0.1446, 0.0777, 0.3243], ["O", "1a", 0.3143, 0.0836, 0.8127], ["O", "1a", 0.4404, 0.4042, 0.3611], ["O", "1a", 0.5792, 0.5245, 0.7875], ["O", "1a", 0.7956, 0.7944, 0.3344], ["O", "1a", 0.9104, 0.778, 0.8061]], "relaxed_in": "r²SCAN+U (U = 3 eV on Cu and 2.4 eV on Ni)", "starting_structure": "a calculated one from the Alexandria database"}, "values": {"mean_charges_e": {"Cu": 1.28, "Ni": 1.41, "As": 2.82, "O": -1.15}, "charges_of_unlike_sites_e": {"Ni1": 1.46, "Ni2": 1.37, "O1": -1.21, "O2": -1.17, "O3": -1.16, "O4": -1.14, "O5": -1.14, "O6": -1.11}, "mean_basin_volumes_Å3": {"Cu": 9.0, "Ni": 8.1, "As": 6.0, "O": 10.8}}, "ground_state": {"method": "r²SCAN+U", "program": "our DFT code", "energy_above_hull_meV_per_atom": 70, "magnetic_order": "antiferromagnetic"}, "run_times": {"this_property": ["Our DFT code, r²SCAN+U single point with Bader charges (20 atoms, 224 k-points, spin-polarised): 86 s on 16 vCPUs (AMD EPYC)."]}}